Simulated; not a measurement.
{"formula": "BaPtIO6", "space_group": "P312", "property": "effective masses", "method": {"name": "r²SCAN without spin–orbit coupling or phonons, as the bare bands' conductivity masses, averaged over each edge's carriers at 300 K", "program": "The DFT code and BoltzTraP2 26.3.1"}, "notes": ["A carrier's mass is the harmonic mean over directions.", "The distance to the next band is the least at one k-point, among the states within 0.1 eV of the edge.", "Spin–orbit coupling on its heavy atoms can change the masses markedly.", "The moments are held in their order, which a real crystal may have lost at 300 K. Another order, even of nearly the same energy, can halve or double a heavy mass.", "The remaining notes are on the crystal's structure and ground state.", "The ground state's two gaps alone don't show whether spin–orbit coupling has inverted the bands.", "With spin–orbit coupling a gap in r²SCAN is usually too narrow, unless the bands are inverted, so it needn't be nearer the real one than the gap without.", "r²SCAN can choose the wrong magnetic order, or give one to a crystal that really has none."], "caution": "Some of these results are doubtful; see the notes after them.", "structure": {"cell": {"a": 5.351, "c": 5.828}, "sites": [["Ba", "1a", 0, 0, 0], ["Pt", "1d", "1/3", "2/3", 0.5], ["I", "1f", "2/3", "1/3", 0.5], ["O", "6l", 0.0028, 0.3733, 0.6905]], "relaxed_in": "r²SCAN", "starting_structure": "a calculated one from the Alexandria database"}, "values": {"electron_mass_mₑ": 7.2, "electron_masses_by_direction_mₑ": {"in the ab plane": 5.1, "along c": 45}, "electron_density_of_states_mass_mₑ": 7.2, "effective_density_of_conduction_states_at_300_K_per_cm3": 4.8e+20, "distance_to_the_next_conduction_band_of_its_spin_eV": 0.6, "hole_mass_mₑ": 22, "hole_masses_by_direction_mₑ": {"in the ab plane": 18, "along c": 39}, "hole_density_of_states_mass_mₑ": 27, "effective_density_of_valence_states_at_300_K_per_cm3": 3.6e+21, "distance_to_the_next_valence_band_of_its_spin_eV": 1.32}, "ground_state": {"method": "r²SCAN", "program": "dft", "energy_above_hull_meV_per_atom": 114, "magnetic_order": "antiferromagnetic"}, "notes_on_the_results": {"notes": ["The gap of these bands, 0.53 eV, is well under HSE06's, 1.31, so their edges may be other states than the real ones, or have other shapes.", "The magnetic cell is twice as large as the crystal's primitive cell. That folds the bands, so the next band can be the same one, brought from another wavevector.", "The remaining notes are on the crystal's structure and ground state.", "Each spin is spread over several atoms or lies between them. The spin density's absolute value adds up to 1.09 μB per formula unit, and the moments within atomic spheres, without their signs, to 0.89. The state that counts as parallel spins has a net moment of 1.00 μB per formula unit.", "Where a spin is spread over several atoms, as here, the gap in r²SCAN was typically about half of HSE06's in our tests."], "on_the_method": {"known_error": "We have no test on magnets or on bands as narrow as its electrons' and holes', whose masses depend strongly on the functional, and whose real carriers often hop as small polarons."}}, "run_times": {"this_property": ["r²SCAN single point with band energies, 3 runs (18 atoms, 196 k-points, spin-polarised): from 58 s (bands at 2 k-points) to 1.8 min (bands at 89 k-points) on 4 vCPUs (Intel Xeon), summing to 4.1 min.", "r²SCAN single point with band energies, 2 runs (18 atoms, 196 k-points, bands at 320 k-points, spin-polarised): 4.2 min each on 16 vCPUs (Intel Xeon).", "BoltzTraP2, band interpolation and Boltzmann transport (18 atoms, 4 bands, 84 irreducible k-points): 4 s on 4 vCPUs (AMD EPYC).", "Together these used 2.5 vCPU-hours."]}}